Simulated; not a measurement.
{"formula": "Pb7Bi4Se13", "space_group": "C2/m", "property": "an insulator's band gap by Slater's half-occupation idea, a semilocal stand-in for GW", "method": {"name": "the DFT-1/2 method, starting from the crystal as relaxed in r²SCAN+rVV10", "program": "VASP 6.6.1; Quantum ESPRESSO 7.5 for the free atoms' tabulated potentials", "run_in": "PBEsol-1/2", "in_general": "Ferreira, Marques and Teles's method (2008) adds to PBEsol the change in an atom's potential on losing half an electron, cut off to give the widest gap. It is self-consistent, without spin–orbit coupling. Against Tran and Blaha's measured gaps (2017), ours average 0.3 eV too wide for 32 semiconductors (at worst 1.0), and too narrow for five wide-gap oxides (0.5), seven wide-gap halides (1.0), and copper(I) oxide and halides (0.9). Quantum ESPRESSO's atomic code gives that change in the potential, and VASP the levels. Our own scripts trim the change, add it to the PAW data, choose the shells and radii, and find the band edges.", "caveats": ["Its base functional and its rule for d shells were kept here partly because the alternatives overshot measured gaps further, and this crystal may have been among those compared.", "The real crystal has Pb and Bi partly mixed. This is an ordered model of it."]}, "caution": "Some of these results are doubtful; see the notes after them.", "values": {"band_gap_in_PBEsol-1/2_in_eV": 1.65, "excess_of_the_least_direct_gap_over_the_band_gap_in_PBEsol-1/2_in_eV": 0}, "structure": {"cell": {"a": 14.072, "b": 4.229, "c": 23.654, "beta": 96.79}, "sites": [["Pb", "2a", 0, 0, 0], ["Pb", "4i", 0.1472, 0, 0.5414], ["Pb", "4i", 0.2611, 0, 0.2844], ["Pb", "4i", 0.4799, 0, 0.163], ["Bi", "4i", 0.2571, 0, 0.9138], ["Bi", "4i", 0.4407, 0, 0.6234], ["Se", "2d", 0, 0.5, 0.5], ["Se", "4i", 0.0784, 0, 0.6518], ["Se", "4i", 0.1207, 0, 0.1178], ["Se", "4i", 0.1514, 0, 0.8071], ["Se", "4i", 0.2082, 0, 0.408], ["Se", "4i", 0.3672, 0, 0.0402], ["Se", "4i", 0.3834, 0, 0.7314]], "relaxed_in": "r²SCAN+rVV10", "starting_structure": "a calculated one from the Materials Project"}, "notes_on_the_results": {"notes": ["Band gap in PBEsol-1/2, by VASP, on the structure that r²SCAN+rVV10 gave: 1.65 eV, direct, at the zone-boundary point k = (1, 0, −0.5). Here k is in the reciprocal axes of the conventional cell.", "In plain PBEsol, the valence top's projection on the atoms' orbitals is 62% Se p and 24% Pb s. Pb 6s held at least a quarter of the top at a later stage, once another shell had been corrected. Half an electron was taken from each of Se 4p and Pb 6s.", "The radii were scanned on a coarser k-mesh, where plain PBEsol gives a gap of 0.43 eV. Each shell was scanned with the other kept shells corrected. With Se 4p's potential cut off at 1.67, 1.95 and 2.28 Å, the gap is 1.47, 1.63 and 1.49 eV, against 0.58 without it, so 1.96 Å was taken, at the peak of a curve through those. With Pb 6s's potential cut off at 1.23, 1.44 and 1.69 Å, the gap is 1.59, 1.63 and 1.59 eV, against 1.40 without it, so 1.44 Å was taken.", "With the correction, the projection is 69% Se p and 25% Pb s at the valence top, and 45% Bi p, 28% Pb p and 20% Se s at the conduction bottom. The tin and lead chalcogenides that we tested have such a top too, and their gaps came out too wide by about 0.6 eV or more, partly for want of spin–orbit coupling.", "Band gap in r²SCAN+rVV10 itself, by our DFT code in the ground state: 0.77 eV, direct, at the zone-boundary point k = (1, 0, −0.5)."], "on_the_method": {"caveats": ["With the correction, the projection is 69% Se p and 25% Pb s at the valence top, and 45% Bi p, 28% Pb p and 20% Se s at the conduction bottom. The tin and lead chalcogenides that we tested have such a top too, and their gaps came out too wide by about 0.6 eV or more, partly for want of spin–orbit coupling."]}}, "run_times": {"this_calculation": ["VASP, PBEsol-1/2 ground state and band-edge search, with the coarser runs that choose the correction (24 atoms, 40 k-points): 39 min on 16 vCPUs (AMD EPYC)."]}}